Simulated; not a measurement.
{"series": "Bi on Sc's site in different crystals", "what_changes": "the host, in order of its band gap", "about": "These values are gathered from the members' own records, and the series may have further members that aren't given here. A pair of members is compared in the methods that have both. The methods disagree on it if two put it in opposite orders, each by more than any stated margin, and it's otherwise too close to tell if one is within that margin. Signs are counted likewise. A percentage is null where the mean size is within the margin. Agreement between methods doesn't show that they're right.", "quantities": [{"quantity": "the donor level, at which it stops being positive, in eV below the conduction-band bottom", "methods_and_checks": ["Each member is one guest atom in a supercell at one k-point, corrected for the cell's size, and usually by a larger cell in r²SCAN, which in narrow gaps has four. With VASP its structures were searched for in PBEsol and relaxed in r²SCAN, with rVV10 where that is named. The hybrids HSE06 and DD-RSH-CAM, in our DFT code, start mainly from those and from each other's, and r²SCAN's levels are set against HSE06's band edges, so the three aren't independent. Spin–orbit coupling is left out. Where an element has several sites, members may be on different ones. A value that isn't settled is left out, and the members' own records have further doubts. On 104 measured levels r²SCAN was 14% of the gap off on average, which passed our mark. It missed on 3d metals on a site and in Ge. On 105 measured levels HSE06 was 13% of the gap off on average, which passed our mark. It missed on 3d metals on a site, on interstitials and in Ge. On 98 measured levels DD-RSH-CAM was 16% of the gap off on average, which passed our mark. It missed on 3d metals on a site, on interstitials, in Ge, on single acceptors, on interstitial hydrogen and on 3d metals. The tests of the method as it's run here weren't blind: the calculation, and our rules for which values count, were refined after results on those cases had been seen, though nothing was fitted to them. In earlier blind tests against measurement, all three passed our mark on hydrogen and missed it on single donors, and r²SCAN passed it on 3d metals and missed it on single acceptors. A level in the gap is never negative, so the tally of signs says nothing here."], "members": [{"member": "Sc2O3 (Ia-3)", "note": "It is (+2/0) in each method.", "r²SCAN": 3.79, "HSE06": 3.65, "DD-RSH-CAM": 4.29}, {"member": "ScAl7N8 (Cm)", "r²SCAN": 2.41, "HSE06": 2.46, "DD-RSH-CAM": 2.5}], "agreement": {"margin": 0.05, "all methods": {"on_each_member's_sign": {"agree": 2, "disagree": 0}, "on_each_pair's_order": {"agree": 1, "disagree": 0}}, "HSE06 against r²SCAN": {"on_each_member's_sign": {"agree": 2, "disagree": 0}, "on_each_pair's_order": {"agree": 1, "disagree": 0}, "mean_difference": -0.045, "mean_absolute_difference_as_percent_of_the_mean_size": 3.1, "mean_absolute_difference_in_changes_between_members_as_percent_of_their_mean_size": 13.8}, "DD-RSH-CAM against r²SCAN": {"on_each_member's_sign": {"agree": 2, "disagree": 0}, "on_each_pair's_order": {"agree": 1, "disagree": 0}, "mean_difference": 0.295, "mean_absolute_difference_as_percent_of_the_mean_size": 9.5, "mean_absolute_difference_in_changes_between_members_as_percent_of_their_mean_size": 29.7}}}, {"quantity": "the acceptor level, at which it turns negative, in eV above the valence-band top", "methods_and_checks": ["Each member is one guest atom in a supercell at one k-point, corrected for the cell's size, and usually by a larger cell in r²SCAN, which in narrow gaps has four. With VASP its structures were searched for in PBEsol and relaxed in r²SCAN, with rVV10 where that is named. The hybrids HSE06 and DD-RSH-CAM, in our DFT code, start mainly from those and from each other's, and r²SCAN's levels are set against HSE06's band edges, so the three aren't independent. Spin–orbit coupling is left out. Where an element has several sites, members may be on different ones. A value that isn't settled is left out, and the members' own records have further doubts. On 104 measured levels r²SCAN was 14% of the gap off on average, which passed our mark. It missed on 3d metals on a site and in Ge. On 105 measured levels HSE06 was 13% of the gap off on average, which passed our mark. It missed on 3d metals on a site, on interstitials and in Ge. On 98 measured levels DD-RSH-CAM was 16% of the gap off on average, which passed our mark. It missed on 3d metals on a site, on interstitials, in Ge, on single acceptors, on interstitial hydrogen and on 3d metals. The tests of the method as it's run here weren't blind: the calculation, and our rules for which values count, were refined after results on those cases had been seen, though nothing was fitted to them. In earlier blind tests against measurement, all three passed our mark on hydrogen and missed it on single donors, and r²SCAN passed it on 3d metals and missed it on single acceptors. A level in the gap is never negative, so the tally of signs says nothing here."], "members": [{"member": "Sc2O3 (Ia-3)", "note": "It is (0/−2) in each method.", "r²SCAN": 4.88, "HSE06": 4.94, "DD-RSH-CAM": 5.84}, {"member": "ScAl7N8 (Cm)", "r²SCAN": 4.95, "HSE06": 4.87, "DD-RSH-CAM": 5.41}], "agreement": {"margin": 0.05, "all methods": {"on_each_member's_sign": {"agree": 2, "disagree": 0}, "on_each_pair's_order": {"agree": 0, "disagree": 1}}, "HSE06 against r²SCAN": {"on_each_member's_sign": {"agree": 2, "disagree": 0}, "on_each_pair's_order": {"agree": 0, "disagree": 1}, "mean_difference": -0.01, "mean_absolute_difference_as_percent_of_the_mean_size": 1.4, "mean_absolute_difference_in_changes_between_members_as_percent_of_their_mean_size": 200.0}, "DD-RSH-CAM against r²SCAN": {"on_each_member's_sign": {"agree": 2, "disagree": 0}, "on_each_pair's_order": {"agree": 0, "disagree": 1}, "mean_difference": 0.71, "mean_absolute_difference_as_percent_of_the_mean_size": 14.4, "mean_absolute_difference_in_changes_between_members_as_percent_of_their_mean_size": 714.3}}}, {"quantity": "formation energy from the elements at 0 K, with the Fermi level in mid-gap, in eV", "methods_and_checks": ["The guest comes from its element at 0 K, and any atom that it replaces returns to its own, so no compound limits their chemical potentials. The Fermi level is in the middle of HSE06's gap, and each method has its own lowest charge there. The elements have r²SCAN's structures and magnetic orders in each method, but for weak moments and moves worth under 0.05 eV, and any change that r²SCAN found in a larger supercell is added in each. Unless it's noted otherwise, the r²SCAN and rev-vdW-DF2 values are VASP's, shifted by our DFT code's difference from it on single points in r²SCAN. The HSE06 value comes from the same code and supercells as its levels, with no dispersion forces. The rev-vdW-DF2 value comes from single points in VASP on r²SCAN's structures and spins, at each charge within 0.5 eV of the lowest in r²SCAN. HSE06's and rev-vdW-DF2's formation energies haven't been checked against measurements."], "members": [{"member": "Sc2O3 (Ia-3)", "note": "HSE06's value rests on elemental Sc, and a hybrid is poorly suited to a metal with partly filled d bands.", "r²SCAN": 7.49, "HSE06": 7.68, "rev-vdW-DF2": 7.0}, {"member": "ScAl7N8 (Cm)", "note": "HSE06's value rests on elemental Sc, and a hybrid is poorly suited to a metal with partly filled d bands.", "r²SCAN": 7.47, "HSE06": 7.65, "rev-vdW-DF2": 7.22}], "agreement": {"margin": 0.1, "all methods": {"on_each_member's_sign": {"agree": 2, "disagree": 0}, "on_each_pair's_order": {"agree": 0, "disagree": 0, "too_close_to_tell": 1}}, "HSE06 against r²SCAN": {"on_each_member's_sign": {"agree": 2, "disagree": 0}, "on_each_pair's_order": {"agree": 0, "disagree": 0, "too_close_to_tell": 1}, "mean_difference": 0.185, "mean_absolute_difference_as_percent_of_the_mean_size": 2.5, "mean_absolute_difference_in_changes_between_members_as_percent_of_their_mean_size": null}, "rev-vdW-DF2 against r²SCAN": {"on_each_member's_sign": {"agree": 2, "disagree": 0}, "on_each_pair's_order": {"agree": 0, "disagree": 0, "too_close_to_tell": 1}, "mean_difference": -0.37, "mean_absolute_difference_as_percent_of_the_mean_size": 4.9, "mean_absolute_difference_in_changes_between_members_as_percent_of_their_mean_size": null}}}]}